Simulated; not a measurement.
{"formula": "Li2Pd2Cd2InSn", "space_group": "P-4m2", "property": "optical response and colour of a metal", "method": {"name": "r²SCAN", "program": "dft", "known_error": "In our tests on 21 metals, its reflectance near 633 nm missed the measured one by 4 percentage points in the median, but by 19 to 28 in copper, TiN and AuAl₂, and in an earlier test by 38 in VN."}, "notes": ["The spectrum is that of independent particles, without local fields or spin–orbit coupling. The free electrons' damping isn't calculated, but taken as 0.1 eV. The transitions between bands are smeared by 0.1 eV, and their lifetimes, which would smooth peaks and dips, are left out.", "A reflectance is a flat surface's at normal incidence, and the colour is that of its mirror reflection in daylight. They and ε are means over polarisations. The film is free-standing and has that mean ε, and the sunlight is AM1.5G. The sphere is far smaller than the wavelength, and a value for a range is a mean over photon energy. The dip is the lowest clear local minimum from 390 to 750 nm, and its place is only rough.", "The lowest plasmon is taken as the first energy at which ε₁ rises through zero with an ε₂ under 2, or under 5 if that zero is sharp. The strongest peak of energy loss can lie far higher. Over 8 eV ε₁ often grazes zero, so the plasmon can be many eV wide, and another zero could have counted. Its energy hasn't been tested against measurement."], "values": {"unscreened_plasma_energy_of_free_electrons_eV": 6.79, "least_unscreened_plasma_energy_over_polarisations_eV": 6.37, "polarisation_of_plasmon_and_onset": "none, as they are those of the mean ε", "lowest_plasmon_eV": 11.45, "interband_onset_eV": null, "reflectance_percent": {"450 nm": 57, "550 nm": 46, "633 nm": 51, "650 nm": 55}, "permittivity_at_633_nm": {"ε1": -3.6, "ε2": 8.3}, "dip_in_reflectance": {"wavelength_nm": 580, "reflectance_percent": 44}, "interband_ε2": {"0.5 eV": 79, "0.75 eV": 27, "1 eV": 10, "1.25 eV": 7.5, "1.5 eV": 6.7, "2 eV": 8.0, "3 eV": 12, "5 eV": 4.9}, "plasmonic_quality_−ε1/ε2_at_633_nm": 0.44, "colour_CIELAB": {"L*": 74, "a*": 6, "b*": -9, "C*": 11}, "sunlight_absorbed_by_an_opaque_piece_percent": 30, "daylight_through_a_10_nm_film_percent": 36, "width_of_hyperbolic_range_eV": 0.0, "absorption_of_a_small_sphere_in_water_um2_per_um3": {"400 to 700 nm": 21, "700 to 1350 nm": 4.9}, "mean_interband_ε2_from_800_to_2500_nm": 22}, "structure": {"cell": {"a": 4.623, "c": 6.482}, "sites": [["Li", "2g", 0, 0.5, 0.2494], ["Pd", "2g", 0, 0.5, 0.7463], ["Cd", "1a", 0, 0, 0], ["Cd", "1c", 0.5, 0.5, 0.5], ["In", "1b", 0.5, 0.5, 0], ["Sn", "1d", 0, 0, 0.5]], "relaxed_in": "r²SCAN", "starting_structure": "a calculated one from the Open Quantum Materials Database"}, "ground_state": {"method": "r²SCAN", "program": "dft", "energy_above_hull_meV_per_atom": 0, "magnetic_order": "none"}, "notes_on_the_results": {"notes": ["The free electrons' plasma energy is 6.79 eV (7.0 across c and 6.4 along c). The mean ε₁ first rises through zero at 2.18 eV, but with an ε₂ of 11 that is too damped to count as a plasmon. The lowest zero that is sharp, or has little loss, is the plasmon at 11.45 eV.", "Up to 8 eV, the mean ε₂ of the transitions between bands has a local peak of 16 at 2.6 eV. It is already over 1 at 0.3 eV, the lowest energy that is looked at, so no onset is given. A clear window, in which it stays under 1 just above the plasmon, is looked for only where the plasmon lies under 5 eV.", "At 633 nm, depending on the polarisation, it reflects 48% across c and 55% along c, a contrast of 7 points.", "Between 0.5 and 5 eV, a small sphere of it in water absorbs with its most prominent peak at 1.95 eV, where its cross-section for each volume is 25 μm² per μm³ and ε is −5.1 + 7.9i for the polarisation that absorbs most. By 5 eV that cross-section has risen further, to 91. The sphere's plasmon needs ε₁ near −3.5 and a small ε₂.", "From 2.36 eV to 2.75 eV, ε₁ is negative for one polarisation and positive for another, and that is the widest of several such stretches. But to count as hyperbolic it has to be larger in size than ε₂ in both, and no such range is 0.05 eV wide. Within that stretch it comes nearest at 2.59 eV, where ε is −4.2 + 17i across c and 3.4 + 14i along c."]}, "run_times": {"this_property": ["r²SCAN single point with independent-particle optics (8 atoms, 490 k-points, 245-point k-mesh for the optics, 108 bands, k·p interpolation between the k-points): 78 s on 4 vCPUs (Intel Xeon)."]}}